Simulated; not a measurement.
{"formula": "SrY2CrN4", "space_group": "Cmcm", "property": "magnetic ground state among collinear orders", "method": {"name": "r²SCAN", "program": "dft", "known_error": "On metals of V to Ni other than oxides and halides in our tests, it told rightly whether a magnet has a net moment or is an antiferromagnet in 82 of 96, made strong magnets' net moments 14% too large on average, and gave moments to 13 of 22 that have no magnetic order. Its competing phases and elements may have used any of our builds. Put on one zero, their energies agreed within 0.13 meV per atom in nine of ten, but about one magnetic run in fifty ended in another state."}, "notes": ["The moments are spins alone, and a site's is that within a sphere whose radius is about 0.4 of its atom's shortest bond.", "A label such as N2 counts that element's sites, in the structure's order.", "Plain r²SCAN's moments in the antiferromagnetic metals that we tested were about right where the measured ones are large, but 1 to 2 μB too high where those are about 2 μB or less. Plain r²SCAN also gives moments, small or large, to many metals that have no magnetic order."], "caution": "Some of these results are doubtful; see the notes after them.", "structure": {"cell": {"a": 3.423, "b": 11.831, "c": 11.672}, "sites": [["Sr", "4c", 0, 0.0956, 0.25], ["Y", "8f", 0, 0.3698, 0.0407], ["Cr", "4c", 0, 0.8271, 0.25], ["N", "4a", 0, 0, 0], ["N", "4c", 0, 0.4061, 0.25], ["N", "8f", 0, 0.2592, 0.6235]], "relaxed_in": "r²SCAN", "starting_structure": "a calculated one from the Alexandria database"}, "values": {"magnetic_order": "antiferromagnetic", "kind_of_order_is_decided_in_this_method": false, "net_moment_μB_per_formula_unit": 0.0, "site_moments_μB": {"Cr": [1.41, -1.41], "N2": [0.09, -0.09]}, "list_of_orders": [{"order": "the ground state's order (spins opposed in none of the Cr–Cr pairs at 3.42 Å, all at 6.16 Å and none at 6.35 Å)", "energy_meV_per_magnetic_atom": -2.2}, {"order": "parallel spins", "energy_meV_per_magnetic_atom": 0}, {"order": "spins opposed in none of the Cr–Cr pairs at 3.42 Å, all at 6.16 Å and half at 6.35 Å", "energy_meV_per_magnetic_atom": 1.6}, {"order": "spins opposed in none of the Cr–Cr pairs at 3.42 Å, none at 6.16 Å and half at 6.35 Å", "energy_meV_per_magnetic_atom": 2.9}, {"order": "spins opposed in all of the Cr–Cr pairs at 3.42 Å, half at 6.16 Å and half at 6.35 Å", "energy_meV_per_magnetic_atom": 68}]}, "ground_state": {"method": "r²SCAN", "program": "dft", "energy_above_hull_meV_per_atom": 102}, "notes_on_the_results": {"notes": ["By their coarse meshes of k-points, the list's energies can be several meV off.", "The magnetic order is undecided, since the lowest states are too close to rank with confidence. One of them has a net moment of 2.0 μB per formula unit, and the values are for another. Spins are parallel out to 3.42 Å, and opposed in all of the Cr–Cr pairs at 6.16 Å and in none at 6.35 Å. The spins form (010) layers 1.8 to 4.1 Å apart, two up and two down.", "This is the lowest state found from 17 collinear starts. The list's distances and energies, per Cr, are from rougher runs with fewer k-points, on the structure relaxed from parallel spins. With the full k-points, and relaxed only where that promised a gain, this state lies 0.4 meV per Cr below parallel spins. Relaxing this order promised next to no gain, so its structure is the one to which the parallel start relaxed. The list leaves out further states, from +4.3 up.", "The ground state's bands, in r²SCAN, touch or overlap only slightly, and that functional can close a real gap."]}}